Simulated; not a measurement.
{"formula": "La2NiRhO6", "space_group": "P2_1/c", "property": "band gap", "method": {"name": "HSE06, without phonons or spin–orbit coupling", "program": "dft", "known_error": "In our tests on 44 magnetic insulators of 3d metals, HSE06 missed the measured gap, mostly an edge of absorption, by 0.7 eV on average, and was usually too wide."}, "notes": ["Whether the gap is direct is judged in the zone of the magnetic cell, which is twice as large as the crystal's primitive cell and folds its bands.", "An atomic sphere holds only a third to three quarters of a 4d or 5d ion's spin.", "The remaining notes are on the crystal's structure and ground state.", "r²SCAN+U can choose the wrong magnetic order, or give one to a crystal that really has none."], "caution": "Some of these results are doubtful; see the notes after them.", "structure": {"cell": {"a": 5.567, "b": 5.636, "c": 9.562, "beta": 125.03}, "sites": [["La", "4e", 0.2377, 0.0455, 0.7484], ["Ni", "2a", 0, 0, 0], ["Rh", "2d", 0.5, 0, 0.5], ["O", "4e", 0.1604, 0.2076, 0.4531], ["O", "4e", 0.2576, 0.7134, 0.4587], ["O", "4e", 0.3353, 0.0164, 0.2533]], "relaxed_in": "r²SCAN+U (U = 2.4 eV on Ni)", "starting_structure": "a calculated one from the Materials Project"}, "values": {"band_gap_eV": 1.64, "gap_type": "indirect, but nearly direct", "least_direct_gap_eV": 1.65, "sizes_of_the_largest_moments_within_atomic_spheres_μB": {"Ni": 1.68, "Rh": 0.56}}, "ground_state": {"method": "r²SCAN+U", "program": "dft", "energy_above_hull_meV_per_atom": 0, "band_gap_eV": 0.29, "magnetic_order": "antiferromagnetic"}, "notes_on_the_results": {"notes": ["HSE06 can hold up moments and open a false gap in a compound of a 4d or 5d metal that is really a metal, as many ruthenates and molybdates are.", "The remaining notes are on the crystal's structure and ground state.", "In its magnetic order, a distortion shifts atoms by up to 0.02 Å, which is averaged out in the structure that is given.", "The ground state leaves out spin–orbit coupling, which is strong on Rh, and can change or remove the moments, and with them the order and any gap."]}, "run_times": {"this_property": ["HSE06 single point with band energies, 2 runs (40 atoms, 18 k-points, spin-polarised): 2.3 min (bands at 5 k-points) and 2.5 min (bands at 7 k-points) on 32 vCPUs (AMD EPYC)."]}}